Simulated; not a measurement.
{"formula": "CaAgZn11", "space_group": "C2/m", "property": "Bader charges", "method": {"name": "r²SCAN, with Bader's analysis of the density", "program": "our DFT code", "known_error": "In our tests on over 100 crystals, our DFT code's and VASP's mean charges of an element differed by 0.01 e in the median, and by about 0.3 e at most, in perchlorates, where our DFT code's match a calculation with all the electrons."}, "notes": ["Sites are numbered by element in the order of the structure's list, and are given only where an element's atoms differ by 0.05 e or more.", "A Bader charge is not an oxidation state: in a salt it's usually smaller, and in an alloy it also counts how the atoms share the space.", "Our own script averages the atoms' charges, and gives any maximum of the density on a bond between two like atoms of a non-metal or metalloid to those atoms.", "Electrons between the atoms, as in an electride, count as an atom's unless the density has a maximum there."], "values": {"mean_charges_e": {"Ca": 1.36, "Ag": -0.54, "Zn": -0.07}, "charges_of_unlike_sites_e": {"Zn1": -0.03, "Zn2": -0.14, "Zn3": -0.11, "Zn4": -0.02}, "mean_basin_volumes_Å3": {"Ca": 13.9, "Ag": 18.9, "Zn": 15.6}}, "structure": {"cell": {"a": 5.166, "b": 12.65, "c": 6.761, "beta": 112.12}, "sites": [["Ca", "2a", 0, 0, 0], ["Ag", "2c", 0, 0, 0.5], ["Zn", "2d", 0, 0.5, 0.5], ["Zn", "4e", 0.25, 0.25, 0], ["Zn", "8j", 0.1027, 0.3876, 0.2184], ["Zn", "8j", 0.1836, 0.179, 0.354]], "relaxed_in": "r²SCAN", "starting_structure": "a calculated one from the Alexandria database"}, "ground_state": {"method": "r²SCAN", "program": "our DFT code", "energy_above_hull_meV_per_atom": 57, "magnetic_order": "none"}, "run_times": {"this_property": ["Our DFT code, r²SCAN single point with Bader charges (13 atoms, 450 k-points): 24 s on 16 vCPUs (AMD EPYC)."]}}